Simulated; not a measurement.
{"formula": "CsRb3Ag2As2", "space_group": "Pm", "property": "Bader charges", "method": {"name": "r²SCAN+rVV10, with Bader's analysis of the density", "program": "our DFT code", "known_error": "In our tests on over 100 crystals, our DFT code's and VASP's mean charges of an element differed by 0.01 e in the median, and by about 0.3 e at most, in perchlorates, where our DFT code's match a calculation with all the electrons."}, "notes": ["A Bader charge is not an oxidation state: in a salt it's usually smaller, and in an alloy it also counts how the atoms share the space.", "Our own script averages the atoms' charges, and gives any maximum of the density on a bond between two like atoms of a non-metal or metalloid to those atoms.", "The remaining notes are on the crystal's structure and ground state.", "The gap in r²SCAN+rVV10 is typically 20 to 30% too narrow, by our tests."], "values": {"mean_charges_e": {"Cs": 0.67, "Rb": 0.73, "Ag": -0.24, "As": -1.19}, "mean_basin_volumes_Å3": {"Cs": 37.3, "Rb": 29.4, "Ag": 30.1, "As": 39.2}}, "structure": {"cell": {"a": 6.518, "b": 6.178, "c": 6.8, "beta": 105.41}, "sites": [["Cs", "1a", 0, 0, 0], ["Rb", "1a", 0.3497, 0, 0.6659], ["Rb", "1b", 0.0752, 0.5, 0.3651], ["Rb", "1b", 0.7314, 0.5, 0.7003], ["Ag", "2c", 0.5421, 0.2505, 0.1853], ["As", "1a", 0.7801, 0, 0.4431], ["As", "1b", 0.3004, 0.5, 0.9299]], "relaxed_in": "r²SCAN+rVV10", "starting_structure": "a calculated one from the Open Quantum Materials Database"}, "ground_state": {"method": "r²SCAN+rVV10", "program": "our DFT code", "energy_above_hull_meV_per_atom": 5, "magnetic_order": "none"}, "run_times": {"this_property": ["Our DFT code, r²SCAN+rVV10 single point with Bader charges (8 atoms, 150 k-points): 62 s on 4 vCPUs (Intel Xeon)."]}}